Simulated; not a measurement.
{"formula": "K2NpBr6", "space_group": "P-31m", "property": "electric field gradients and quadrupole couplings", "method": {"name": "r²SCAN+rVV10", "program": "dft", "known_error": "In our tests on 74 crystals, none a known magnet or with a U, 83 quadrupole couplings lay typically 10% from the measured ones, but small ones can be far off, and in four salts with nearly degenerate d orbitals Fe's Mössbauer splittings were mostly 1.6 to 3 times too large."}, "notes": ["The gradients are for atoms at rest. Vzz is the tensor's principal value of largest size. A coupling is the size of eQVzz/h, for the isotope's tabulated quadrupole moment Q (Stone, IAEA, INDC(NDS)-0833, 2021).", "Spin–orbit coupling is left out, which can move the gradients at and beside Np. In our tests it moved some heavy elements' by next to nothing, and Bi's in Bi₂Se₃ by over half.", "The gradients are those of the magnetic state, whose order, uneven filling of the orbitals or slight distortion can give a site a gradient or an asymmetry that the structure's symmetry forbids. Where it makes a site's atoms differ, the largest is given. An NQR line leaves out the hyperfine field of that order, which would split it.", "The remaining notes are on the crystal's structure and ground state.", "A partly filled 5f shell has several states in r²SCAN, and a calculation can end in one that is up to 0.1 eV per atom above the lowest, with another gap and another ranking of the magnetic orders.", "The ground state's moments on neptunium are the spins alone, without the orbital moments that spin–orbit coupling brings. The real moments on neptunium, and their order, may be quite different, or they may vanish.", "r²SCAN puts the filled 5f levels of neptunium too high and the empty ones too low, so the real gap may be much wider than r²SCAN's, as it was by 1.5 to 2 eV in our tests of three dioxides.", "With spin–orbit coupling a gap in r²SCAN+rVV10 is usually too narrow, so it needn't be nearer the real one than the gap without.", "r²SCAN+rVV10 can choose the wrong magnetic order, or give one to a crystal that really has none."], "caution": "The crystal's structure or ground state is in some doubt; see the notes after the results.", "structure": {"cell": {"a": 7.929, "c": 6.37}, "sites": [["K", "2c", "1/3", "2/3", 0], ["Np", "1a", 0, 0, 0], ["Br", "6k", 0.2872, 0, 0.2485]], "relaxed_in": "r²SCAN+rVV10", "starting_structure": "a calculated one, made by putting other elements into a structure from the Materials Project or the Crystallography Open Database and relaxing it with the learned potential PET-OMat"}, "values": {"sites": {"K": {"Vzz_1e21_V_per_m2": 0.74, "asymmetry": 0.0, "isotope": "39K", "quadrupole_coupling_size_MHz": 1.08, "highest_NQR_line_MHz": 0.54}, "Np": {"Vzz_1e21_V_per_m2": null}, "Br": {"Vzz_1e21_V_per_m2": 10.8, "asymmetry": 0.1, "Vzz_axis": "towards a neighbouring Np", "isotope": "79Br", "quadrupole_coupling_size_MHz": 80.3, "highest_NQR_line_MHz": 40.2}}}, "ground_state": {"method": "r²SCAN+rVV10", "program": "dft", "energy_above_hull_meV_per_atom": 50, "magnetic_order": "ferromagnetic", "kind_of_order_is_decided_in_this_method": false}, "notes_on_the_results": {"notes": ["In 10²¹ V/m², Vzz comes out as +3.82 (asymmetry 0.00) at Np. That isn't given as a value, since the f shell may be partly filled, and this calculation can't be relied on for which of its orbitals are filled.", "Among the atoms of Br, Vzz lies along 3 different directions.", "By Löwdin's projections, Br's p orbital along the axis of Vzz holds 1.71 electrons, and the two across it 1.86 each on average. These counts move charge from anions to cations, so they compare only between sites with like neighbours, and to about 0.03 electron. In our tests an imbalance of under 0.2 electron followed the gradient poorly.", "The remaining notes are on the crystal's structure and ground state.", "The crystal lies 50 meV per atom above another structure of this formula, one from Alexandria in space group P2_1/c.", "The magnetic order is undecided, since the lowest states are too close to rank with confidence.", "The gap depends on the order: in r²SCAN+rVV10 and on the same k-points, another state, with opposed spins and no net moment, has a gap that is 0.12 eV wider."]}, "run_times": {"this_property": ["r²SCAN+rVV10 single point with electric field gradients (9 atoms, 150 k-points, spin-polarised): 25 s on 16 vCPUs (Intel Xeon).", "r²SCAN+rVV10 single point (9 atoms, 150 k-points, spin-polarised): 39 s on 16 vCPUs (Intel Xeon).", "Together these used 17 vCPU-minutes."]}}